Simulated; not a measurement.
{"formula": "CaY5Se6", "space_group": "C2/m", "property": "surface energy and work function", "of": {"face": "(0 0 1)", "terminations": ["CaY2, with 3 Se at 1.67 Å beneath it as cut", "3 Se, with 3 Y at 1.67 Å beneath it as cut"]}, "method": {"name": "r²SCAN on a slab", "program": "dft", "known_error": "In our r²SCAN tests, work functions were 0.2 eV too low on average and up to 0.7 (37 faces of 16 crystals), and five elements' mean surface energies within 21% of measurement; compounds' are untested."}, "notes": ["The surface stress is rough: in our test on one face of a metal, it went from 0.8 to 1.9 N/m with the mesh and the thickness.", "The slab's two sides differ, so its energy and stress are their means, and any pair of numbers is in the order of the terminations.", "The slab is bare and stoichiometric. A learned potential (PET-OMat) chose its cut and starting positions, from which r²SCAN relaxed it, with its middle held. A reconstruction may have been missed, and no other thickness was tried."], "structure": {"cell": {"a": 7.053, "b": 12.279, "c": 7.084, "beta": 109.46}, "sites": [["Ca", "2a", 0, 0, 0], ["Y", "2d", 0, 0.5, 0.5], ["Y", "4g", 0, 0.3325, 0], ["Y", "4h", 0, 0.1656, 0.5], ["Se", "4i", 0.2507, 0, 0.752], ["Se", "8j", 0.2495, 0.3335, 0.7485]], "relaxed_in": "r²SCAN", "starting_structure": "a calculated one from the Alexandria database", "slab": {"atoms": 24, "thickness_A": 13.4, "surface_cell": {"a": 7.05, "b": 7.08, "gamma": 60.1}}}, "values": {"mean_surface_energy_J_per_m2": 1.03, "work_function_eV": [3.64, 4.99], "mean_tensile_surface_stress_averaged_over_directions_N_per_m": 0.3, "outer_atoms_move_out_from_slab_middle_A": [{"Y": -0.1, "Ca": 0.17}, {"Se": -0.05}]}, "ground_state": {"method": "r²SCAN", "program": "dft", "energy_above_hull_meV_per_atom": 10, "magnetic_order": "none"}, "notes_on_the_results": {"notes": ["The cut breaks 13.9 Y–Se (2.89 Å) and 6.9 Ca–Se (2.88 to 2.89 Å) bonds per nm², for the two new faces together.", "Another cut of this face gives 0.98 J/m²."]}, "run_times": {"this_property": ["The learned potential PET-OMat, first guess at the structure, which DFT may not use (12 atoms): 10 s on 4 vCPUs (Intel Xeon).", "The learned potential PET-OMat, screening and relaxations of candidate slabs, 3 runs (at most 112 atoms): from 35 s (1 face) to 3.6 min (17 faces) on 16 vCPUs, summing to 5.1 min.", "r²SCAN relaxation in a fixed cell, 4 runs (cell with vacuum): from 68 s (24 atoms, 36 k-points, 6 steps) to 3.9 min (48 atoms, 18 k-points, 5 steps) on 16 vCPUs (Intel Xeon), summing to 8.5 min.", "r²SCAN single point, 8 runs: from 33 s (12 atoms, 640 k-points) to 3.1 min (48 atoms, 35 k-points, cell with vacuum) on 16 vCPUs (Intel Xeon), summing to 15 min.", "Together these used 7.5 vCPU-hours.", "These runs were for 4 cuts of its faces together."]}}